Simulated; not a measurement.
{"formula": "Sr3YCrO6", "space_group": "R-3c", "property": "Bader charges", "method": {"name": "r²SCAN+U (U = 1 eV on Cr), with Bader's analysis of the density", "program": "our DFT code", "known_error": "In our tests on over 100 crystals, our DFT code's and VASP's mean charges of an element differed by 0.01 e in the median, and by about 0.3 e at most, in perchlorates, where our DFT code's match a calculation with all the electrons."}, "notes": ["A Bader charge is not an oxidation state: in a salt it's usually smaller, and in an alloy it also counts how the atoms share the space.", "Our own script averages the atoms' charges, and gives any maximum of the density on a bond between two like atoms of a non-metal or metalloid to those atoms.", "The remaining notes are on the crystal's structure and ground state.", "In our tests on oxides, the gap in r²SCAN with a U missed measured ones by 0.5 eV on average, and was about as often too wide as too narrow.", "r²SCAN+U can choose the wrong magnetic order, or give one to a crystal that really has none."], "values": {"mean_charges_e": {"Sr": 1.58, "Y": 2.1, "Cr": 1.77, "O": -1.43}, "mean_basin_volumes_Å3": {"Sr": 16.3, "Y": 12.9, "Cr": 7.7, "O": 14.3}}, "structure": {"cell": {"a": 9.762, "c": 11.304}, "sites": [["Sr", "18e", 0.3664, 0, 0.25], ["Y", "6a", 0, 0, 0.25], ["Cr", "6b", 0, 0, 0], ["O", "36f", 0.021, 0.1746, 0.3906]], "relaxed_in": "r²SCAN+U (U = 1 eV on Cr)", "starting_structure": "a guess, made by putting other elements into a known structure and scaling its cell"}, "ground_state": {"method": "r²SCAN+U", "program": "our DFT code", "energy_above_hull_meV_per_atom": 0, "magnetic_order": "antiferromagnetic"}, "run_times": {"this_property": ["Our DFT code, r²SCAN+U single point with Bader charges (22 atoms, 128 k-points, spin-polarised): 31 s on 16 vCPUs (AMD EPYC)."]}}